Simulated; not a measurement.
{"formula": "Tl3Bi2SbSe6", "space_group": "C2/m", "property": "effective masses", "method": {"name": "r²SCAN+rVV10 without spin–orbit coupling or phonons, as the bare bands' conductivity masses, averaged over each edge's carriers at 300 K", "program": "The DFT code and BoltzTraP2 26.3.1", "known_error": "In our tests against HSE06 with spin–orbit coupling, r²SCAN's mean masses were 8% off for the electrons of 12 semiconductors and 13% off for the holes of nine, which were mostly too light."}, "notes": ["A carrier's mass is the harmonic mean over directions.", "The distance to the next band is the least at one k-point, among the states within 0.1 eV of the edge.", "A density-of-states mass gives the effective density of states at 300 K, and can lie under the conductivity mass where a band isn't parabolic.", "Spin–orbit coupling on its heavy atoms can change the masses markedly.", "Coordinates of k are in the reciprocal axes of the conventional cell.", "The remaining notes are on the crystal's structure and ground state.", "The ground state's two gaps alone don't show whether spin–orbit coupling has inverted the bands.", "Without spin–orbit coupling, the gap in r²SCAN+rVV10 of a compound of Pb, Bi or Po can be far wider than the real one, as it is in PbTe and Bi₂Te₃."], "caution": "Some of these results are doubtful; see the notes after them.", "values": {"electron_mass_mₑ": 0.13, "electron_masses_by_direction_mₑ": {"at 2° from the normal to the ab plane": 0.1, "across that direction": 0.15}, "electron_density_of_states_mass_mₑ": 0.11, "effective_density_of_conduction_states_at_300_K_per_cm3": 9.7e+17, "conduction_bottom_at": "Γ", "distance_to_the_next_conduction_band_eV": 1.11, "hole_mass_mₑ": 0.15, "hole_masses_by_direction_mₑ": {"at 5° from the normal to the ab plane": 0.11, "at 5° from a": 0.17, "along b": 0.18}, "hole_density_of_states_mass_mₑ": 0.13, "effective_density_of_valence_states_at_300_K_per_cm3": 1.2e+18, "valence_top_at": "Γ", "distance_to_the_next_valence_band_eV": 1.0}, "structure": {"cell": {"a": 7.31, "b": 12.656, "c": 7.915, "beta": 107.92}, "sites": [["Tl", "2a", 0, 0, 0], ["Tl", "4g", 0, 0.3308, 0], ["Bi", "4h", 0, 0.1664, 0.5], ["Sb", "2d", 0, 0.5, 0.5], ["Se", "4i", 0.2456, 0, 0.7187], ["Se", "8j", 0.2358, 0.3362, 0.7164]], "relaxed_in": "r²SCAN+rVV10", "starting_structure": "a calculated one from the Alexandria database"}, "ground_state": {"method": "r²SCAN+rVV10", "program": "dft", "energy_above_hull_meV_per_atom": 2, "magnetic_order": "none"}, "notes_on_the_results": {"notes": ["Spin–orbit coupling may invert these bands, which would make these masses false.", "With spin–orbit coupling the conduction bottom is at the zone-boundary point k = (0.5, 0.5, −0.5), so the electrons' masses may differ from these."]}, "run_times": {"this_property": ["r²SCAN+rVV10 single point with band energies, 6 runs (12 atoms, 84 k-points): from 11 s (bands at 154 k-points) to 45 s (bands at 216 k-points) on 16 vCPUs, summing to 2.5 min.", "BoltzTraP2, band interpolation and Boltzmann transport (12 atoms, 2 bands, 660 irreducible k-points): 27 s on 4 vCPUs (AMD EPYC).", "Together these used 42 vCPU-minutes."]}}